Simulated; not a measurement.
{"material": "amorphous Ga₁O₁.₂₉N₀.₁₄ on monolayer WS₂", "family": "amorphous insulators on monolayer channels", "design": {"channel": "WS2", "host": "Ga", "guest": null, "share": 0.3, "nitrogen": 0.1}, "what": "one periodic stack of amorphous Ga₁O₁.₂₉N₀.₁₄ and monolayer WS₂, with two interfaces", "formula": "Ga57W12H8N9O76S24", "method": "A stack is periodic, with one perfect trigonal prismatic sheet of 12 formula units between the two faces of a film of the insulator. The film was melted and quenched alone by the learned potential PET-MAD, with every mass set to 25 u, and four hydrogens on each face, which extra anions balance (two H₂O in an oxide). Restraints kept it within 21 Å, the anions apart, and each hydrogen on an anion near its face. That potential, with D3's dispersion, laid the sheet on the film and set the stack's height. Then r²SCAN+rVV10 relaxed its atoms for up to about eight steps at Γ, and r²SCAN at one other k-point lined up the sheet and the film's middle by the potentials at their atoms. The insulator's edges are medians over 6 cells of the glass alone, which PET-MAD quenched and r²SCAN relaxed. They are from PBE0 with 1/ε∞ of exact exchange, in one snapshot of PET-MAD's zero-point and 300 K vibrations. The sheet is cut from the 2H crystal, as r²SCAN+rVV10 relaxes that. Its edges are the free sheet's in HSE06, each moved as spin–orbit coupling moves r²SCAN's. The code is our DFT code, but for the crystal, the spin–orbit shifts and the glass's ε∞, which are VASP's.", "check_against_measurements": {"summary": "This method failed its check, against 20 barriers for holes by photoemission on MoS₂ and WS₂ of one or more layers. A change of insulator was 1.31 eV off (root mean square), where 0.5 was allowed and predicting no change gives 1.28. The values were 1.0 eV off, and the worst, one each of TiO₂ and ZnO, 2.5 eV. Three changes of channel on silica were 0.95 eV off, against 0.57. Six conduction edges by internal photoemission were from 0.4 eV too low to 1.4 eV too high. These figures are from before hydrogen was tethered to the anions in the melt. The channel's gap, which the barrier for electrons subtracts, is unchecked, as are the density, the permittivity and the bonds.", "properties": {}}, "caveats": ["The barriers rest on the dipoles of the film's faces, which the potential and the assumed amount of hydrogen set, and the standard errors leave that out. The potential feels no long-range field, and nothing keeps a film unpolarised. So a stack's barriers are for the film's middle, between faces whose own can differ by 2 eV. An insulator that is grown on a sheet may meet it quite differently, and its screening of the sheet's gap isn't included.", "A stack has a gap if r²SCAN gives it over 0.3 eV at its one k-point. The others are averaged in, and the mean is unsound if they are the majority.", "By our own rule, a cell is partly crystallised if its cations' strongest Bragg peak is over half a perfect crystal's. Glassy ones have 0.15 to 0.4 of it, and some lie between.", "The hybrid's gaps of these glasses can miss those of real films by about 2 eV either way. Silica's is 9.9 eV against a measured 8.9 (Afanas'ev and Stesmans, 2000).", "The quick quench leaves defects in some films, such as molecules of water, or silicon with under four anions."], "this_stack": {"electron_barrier_ev": 0.008, "hole_barrier_ev": 2.195, "r2scan_gap_at_one_k_point_ev": 2.169}, "mean_of_all_stacks": {"electron_barrier_ev": -0.213, "hole_barrier_ev": 2.412, "percent_with_a_gap": 93.75}, "partly_crystallised": false, "strongest_bragg_peak_of_the_cations": 0.228, "closest_pair_across_without_hydrogen": {"atoms": "S–Ga", "angstrom": 2.75}, "hydrogens_on_no_anion": 0, "oxygens_with_two_or_more_hydrogens": 1, "quench_ps": 15.3, "structure_from_learned_potential": {"lattice_angstrom": [[10.97, 0.0, 0.0], [-5.485, 9.5, 0.0], [0.0, 0.0, 25.264]], "sites_fractional": [["W", 0.1916, 0.6589, 0.0665], ["S", 0.8578, 0.326, 0.0048], ["S", 0.8595, 0.3263, 0.1285], ["W", 0.3594, 0.9924, 0.0678], ["S", 0.025, 0.6598, 0.0051], ["S", 0.0252, 0.6593, 0.1288], ["W", 0.1924, 0.1583, 0.0665], ["S", 0.8591, 0.8252, 0.0047], ["S", 0.8581, 0.8261, 0.1288], ["W", 0.3584, 0.4923, 0.0657], ["S", 0.0259, 0.1577, 0.0051], ["S", 0.0245, 0.1588, 0.1276], ["W", 0.5247, 0.8261, 0.0663], ["S", 0.191, 0.4926, 0.0042], ["S", 0.1913, 0.4912, 0.1274], ["W", 0.5258, 0.3263, 0.0668], ["S", 0.1934, 0.9913, 0.0061], ["S", 0.1915, 0.9928, 0.129], ["W", 0.6921, 0.6594, 0.0664], ["S", 0.3586, 0.3247, 0.0044], ["S", 0.3578, 0.325, 0.1277], ["W", 0.8576, 0.9908, 0.0663], ["S", 0.5254, 0.6596, 0.0042], ["S", 0.526, 0.6607, 0.1273], ["W", 0.6921, 0.1593, 0.067], ["S", 0.3578, 0.8264, 0.005], ["S", 0.358, 0.8245, 0.1289], ["W", 0.8578, 0.4925, 0.0668], ["S", 0.5253, 0.1591, 0.0057], ["S", 0.5257, 0.1602, 0.1293], ["W", 0.0245, 0.8256, 0.0672], ["S", 0.6919, 0.4924, 0.0047], ["S", 0.6915, 0.4938, 0.1286], ["W", 0.0248, 0.3258, 0.0659], ["S", 0.6919, 0.993, 0.0046], ["S", 0.692, 0.9921, 0.1284], ["O", 0.8679, 0.8815, 0.626], ["Ga", 0.4512, 0.37, 0.7345], ["Ga", 0.4029, 0.0827, 0.3009], ["O", 0.0943, 0.5999, 0.5176], ["O", 0.9891, 0.2183, 0.3942], ["Ga", 0.1515, 0.5762, 0.4358], ["O", 0.1198, 0.1538, 0.6333], ["O", 0.9726, 0.4944, 0.4042], ["O", 0.8597, 0.2943, 0.4817], ["Ga", 0.5258, 0.3755, 0.3681], ["O", 0.5834, 0.8833, 0.5956], ["Ga", 0.9882, 0.0205, 0.4822], ["O", 0.443, 0.7496, 0.7214], ["O", 0.2285, 0.2083, 0.8704], ["Ga", 0.2184, 0.9647, 0.5217], ["O", 0.3014, 0.9961, 0.4495], ["O", 0.0909, 0.2019, 0.2515], ["O", 0.8256, 0.0048, 0.5253], ["Ga", 0.3448, 0.0056, 0.6314], ["Ga", 0.7367, 0.8566, 0.5762], ["N", 0.7496, 0.9141, 0.741], ["N", 0.7152, 0.4395, 0.3468], ["O", 0.7633, 0.5225, 0.4604], ["Ga", 0.8787, 0.2893, 0.41], ["O", 0.0751, 0.0149, 0.3359], ["Ga", 0.2138, 0.0248, 0.8738], ["Ga", 0.4365, 0.2826, 0.4874], ["Ga", 0.3986, 0.0763, 0.7669], ["Ga", 0.1956, 0.2203, 0.5701], ["Ga", 0.8917, 0.9185, 0.3626], ["Ga", 0.9603, 0.523, 0.573], ["O", 0.8986, 0.7657, 0.8008], ["O", 0.3022, 0.6435, 0.6011], ["Ga", 0.667, 0.8524, 0.4664], ["O", 0.5784, 0.101, 0.2866], ["Ga", 0.1681, 0.4597, 0.6164], ["O", 0.1738, 0.9417, 0.6002], ["Ga", 0.9149, 0.546, 0.6991], ["O", 0.8234, 0.0151, 0.3193], ["O", 0.7264, 0.6668, 0.2576], ["O", 0.0335, 0.8927, 0.5065], ["O", 0.9807, 0.6203, 0.2967], ["O", 0.7115, 0.7448, 0.5157], ["N", 0.7542, 0.4572, 0.5631], ["O", 0.3043, 0.1642, 0.5343], ["O", 0.7209, 0.1799, 0.3716], ["Ga", 0.5645, 0.0245, 0.554], ["Ga", 0.4288, 0.9364, 0.443], ["O", 0.5385, 0.3895, 0.664], ["O", 0.3553, 0.0991, 0.6964], ["Ga", 0.7517, 0.6099, 0.769], ["Ga", 0.6376, 0.3267, 0.6216], ["O", 0.5402, 0.7743, 0.3076], ["O", 0.1984, 0.3264, 0.3367], ["Ga", 0.1953, 0.1168, 0.6903], ["O", 0.4964, 0.2712, 0.7833], ["Ga", 0.0004, 0.2083, 0.3159], ["N", 0.2483, 0.2731, 0.7366], ["Ga", 0.0645, 0.8139, 0.3092], ["Ga", 0.8306, 0.8943, 0.8085], ["O", 0.1054, 0.355, 0.798], ["Ga", 0.0685, 0.8298, 0.7604], ["Ga", 0.1713, 0.2272, 0.8057], ["N", 0.3849, 0.5043, 0.2333], ["N", 0.9846, 0.3627, 0.5936], ["O", 0.4311, 0.6638, 0.5163], ["Ga", 0.5734, 0.7399, 0.7659], ["O", 0.3729, 0.0278, 0.8926], ["Ga", 0.717, 0.0695, 0.7486], ["O", 0.1687, 0.4949, 0.689], ["O", 0.7541, 0.3197, 0.865], ["O", 0.2996, 0.7454, 0.4544], ["O", 0.0432, 0.9582, 0.9075], ["O", 0.7357, 0.3821, 0.2458], ["O", 0.4752, 0.463, 0.319], ["Ga", 0.7848, 0.5534, 0.2823], ["O", 0.82, 0.6526, 0.6942], ["Ga", 0.2896, 0.7153, 0.5326], ["O", 0.5829, 0.9632, 0.4835], ["O", 0.1904, 0.5835, 0.2465], ["O", 0.7896, 0.4678, 0.7689], ["Ga", 0.6377, 0.586, 0.6708], ["O", 0.7899, 0.3641, 0.6688], ["Ga", 0.7026, 0.5758, 0.5218], ["Ga", 0.6438, 0.9981, 0.3311], ["Ga", 0.3066, 0.3379, 0.2789], ["O", 0.4177, 0.376, 0.4268], ["O", 0.3208, 0.1708, 0.2609], ["Ga", 0.5516, 0.6274, 0.2763], ["O", 0.2262, 0.6094, 0.3605], ["Ga", 0.0261, 0.1128, 0.8946], ["O", 0.9184, 0.7556, 0.3661], ["O", 0.2234, 0.9726, 0.8005], ["N", 0.0836, 0.6678, 0.7422], ["Ga", 0.0874, 0.5307, 0.3072], ["Ga", 0.4261, 0.5433, 0.4624], ["Ga", 0.4207, 0.7217, 0.3656], ["O", 0.5026, 0.4671, 0.5182], ["O", 0.0719, 0.2052, 0.5171], ["Ga", 0.2453, 0.6913, 0.7063], ["O", 0.7419, 0.1682, 0.5749], ["Ga", 0.4372, 0.5818, 0.5779], ["O", 0.9405, 0.1797, 0.6932], ["O", 0.2505, 0.9218, 0.3343], ["O", 0.0583, 0.8754, 0.2425], ["O", 0.3579, 0.9106, 0.5445], ["O", 0.5358, 0.6977, 0.4182], ["O", 0.9842, 0.0679, 0.8181], ["Ga", 0.8992, 0.9804, 0.6906], ["Ga", 0.9096, 0.211, 0.5375], ["O", 0.23, 0.4575, 0.4482], ["O", 0.8264, 0.243, 0.7788], ["O", 0.9383, 0.3409, 0.3042], ["O", 0.2964, 0.4043, 0.5954], ["N", 0.0452, 0.9333, 0.7047], ["O", 0.838, 0.9326, 0.4292], ["Ga", 0.6783, 0.2851, 0.7957], ["O", 0.4137, 0.182, 0.3623], ["Ga", 0.2324, 0.0439, 0.3892], ["O", 0.9539, 0.2277, 0.8986], ["Ga", 0.1197, 0.0543, 0.2572], ["O", 0.0015, 0.6496, 0.6298], ["Ga", 0.1039, 0.3294, 0.7249], ["Ga", 0.0086, 0.8261, 0.6377], ["O", 0.5101, 0.1405, 0.6011], ["Ga", 0.7371, 0.2883, 0.3114], ["N", 0.5704, 0.5707, 0.7439], ["Ga", 0.5264, 0.8846, 0.6646], ["Ga", 0.7341, 0.3525, 0.4987], ["O", 0.5608, 0.0746, 0.781], ["O", 0.6058, 0.6586, 0.6124], ["O", 0.0158, 0.521, 0.8395], ["O", 0.5595, 0.2195, 0.4806], ["O", 0.4912, 0.9137, 0.3774], ["O", 0.6502, 0.7792, 0.8326], ["Ga", 0.8343, 0.2287, 0.6435], ["O", 0.1547, 0.1245, 0.433], ["Ga", 0.9411, 0.3139, 0.8391], ["O", 0.3463, 0.8593, 0.6653], ["O", 0.6649, 0.0698, 0.6785], ["Ga", 0.8518, 0.5728, 0.3952], ["Ga", 0.1818, 0.2959, 0.4095], ["H", 0.4085, 0.4884, 0.1961], ["H", 0.1352, 0.5914, 0.2185], ["H", 0.3137, 0.5403, 0.2306], ["H", 0.7864, 0.3765, 0.2154], ["H", 0.4098, 0.0763, 0.9256], ["H", 0.046, 0.5691, 0.8033], ["H", 0.9378, 0.533, 0.85], ["H", 0.7013, 0.2457, 0.8905]]}, "structure_after_r2scan": {"lattice_angstrom": [[10.97, 0.0, 0.0], [-5.485, 9.5, 0.0], [0.0, 0.0, 25.264]], "sites_fractional": [["W", 0.219, 0.6564, 0.064], ["S", 0.8851, 0.3237, 0.0022], ["S", 0.8862, 0.3231, 0.1268], ["W", 0.3859, 0.9892, 0.0651], ["S", 0.0517, 0.6566, 0.0023], ["S", 0.0526, 0.6564, 0.1266], ["W", 0.2198, 0.1555, 0.0642], ["S", 0.8853, 0.8216, 0.0022], ["S", 0.885, 0.8227, 0.127], ["W", 0.3854, 0.4894, 0.0636], ["S", 0.0529, 0.1556, 0.0027], ["S", 0.0521, 0.1555, 0.1258], ["W", 0.5522, 0.8233, 0.0641], ["S", 0.2185, 0.4896, 0.0014], ["S", 0.2179, 0.4889, 0.1253], ["W", 0.5529, 0.3234, 0.0644], ["S", 0.2198, 0.9883, 0.0032], ["S", 0.2188, 0.9895, 0.1271], ["W", 0.7195, 0.6568, 0.0643], ["S", 0.3863, 0.3224, 0.0019], ["S", 0.3859, 0.3226, 0.126], ["W", 0.8848, 0.9878, 0.0642], ["S", 0.5527, 0.6568, 0.0018], ["S", 0.5527, 0.6571, 0.1257], ["W", 0.7199, 0.1565, 0.0646], ["S", 0.3857, 0.8236, 0.0021], ["S", 0.3855, 0.8218, 0.1267], ["W", 0.8855, 0.4895, 0.0646], ["S", 0.5529, 0.1562, 0.0029], ["S", 0.5532, 0.1569, 0.1269], ["W", 0.0517, 0.8231, 0.0648], ["S", 0.7193, 0.4898, 0.0022], ["S", 0.7189, 0.4905, 0.1265], ["W", 0.0517, 0.3231, 0.0638], ["S", 0.7191, 0.9898, 0.002], ["S", 0.7192, 0.9891, 0.1265], ["O", 0.8599, 0.8775, 0.6268], ["Ga", 0.4457, 0.3703, 0.7348], ["Ga", 0.3917, 0.0833, 0.3016], ["O", 0.0876, 0.6006, 0.5184], ["O", 0.978, 0.2179, 0.3951], ["Ga", 0.1421, 0.5767, 0.4363], ["O", 0.1121, 0.1483, 0.6323], ["O", 0.9629, 0.4966, 0.4052], ["O", 0.8544, 0.2975, 0.4825], ["Ga", 0.5167, 0.3771, 0.3688], ["O", 0.5783, 0.8855, 0.5957], ["Ga", 0.9789, 0.0205, 0.484], ["O", 0.4385, 0.7508, 0.7217], ["O", 0.2291, 0.2129, 0.8695], ["Ga", 0.2117, 0.9655, 0.5227], ["O", 0.2949, 0.9974, 0.4505], ["O", 0.0752, 0.2, 0.2524], ["O", 0.8268, 0.0115, 0.5293], ["Ga", 0.3398, 0.0076, 0.6321], ["Ga", 0.7313, 0.8589, 0.5768], ["N", 0.7448, 0.9141, 0.7412], ["N", 0.7055, 0.4409, 0.347], ["O", 0.7517, 0.5208, 0.461], ["Ga", 0.8699, 0.2918, 0.4106], ["O", 0.0619, 0.0124, 0.3359], ["Ga", 0.2215, 0.0328, 0.8734], ["Ga", 0.4304, 0.2828, 0.4887], ["Ga", 0.3945, 0.0767, 0.7665], ["Ga", 0.1885, 0.2224, 0.5702], ["Ga", 0.8809, 0.9199, 0.3643], ["Ga", 0.9541, 0.5241, 0.5738], ["O", 0.8923, 0.766, 0.8011], ["O", 0.2967, 0.6446, 0.6012], ["Ga", 0.6523, 0.8446, 0.4657], ["O", 0.5678, 0.1024, 0.2881], ["Ga", 0.1623, 0.4621, 0.6171], ["O", 0.1689, 0.9389, 0.6004], ["Ga", 0.9103, 0.546, 0.7002], ["O", 0.8111, 0.0156, 0.3213], ["O", 0.7165, 0.6668, 0.2579], ["O", 0.0267, 0.8936, 0.5073], ["O", 0.9725, 0.6232, 0.2972], ["O", 0.7041, 0.7466, 0.5163], ["N", 0.7487, 0.4595, 0.5639], ["O", 0.2968, 0.1649, 0.5349], ["O", 0.7105, 0.182, 0.3731], ["Ga", 0.5596, 0.0265, 0.5542], ["Ga", 0.4217, 0.9366, 0.4447], ["O", 0.5335, 0.3906, 0.6644], ["O", 0.3495, 0.1002, 0.6965], ["Ga", 0.7467, 0.6087, 0.7694], ["Ga", 0.6326, 0.3278, 0.6221], ["O", 0.5282, 0.7721, 0.3075], ["O", 0.1874, 0.3255, 0.3377], ["Ga", 0.1895, 0.1181, 0.6903], ["O", 0.4916, 0.2711, 0.783], ["Ga", 0.9888, 0.2089, 0.3167], ["N", 0.2427, 0.2749, 0.7362], ["Ga", 0.0534, 0.8166, 0.3103], ["Ga", 0.8263, 0.8955, 0.8084], ["O", 0.0984, 0.3539, 0.7985], ["Ga", 0.0631, 0.831, 0.7615], ["Ga", 0.167, 0.2287, 0.8054], ["N", 0.3754, 0.5013, 0.2332], ["N", 0.979, 0.3638, 0.5943], ["O", 0.4239, 0.6626, 0.5163], ["Ga", 0.5685, 0.7404, 0.7663], ["O", 0.388, 0.0461, 0.8872], ["Ga", 0.7128, 0.0699, 0.7486], ["O", 0.1619, 0.4966, 0.6897], ["O", 0.7485, 0.313, 0.8657], ["O", 0.2923, 0.7453, 0.4549], ["O", 0.0531, 0.9624, 0.9085], ["O", 0.7293, 0.3837, 0.2465], ["O", 0.4643, 0.465, 0.3207], ["Ga", 0.7771, 0.5553, 0.2828], ["O", 0.8138, 0.6508, 0.695], ["Ga", 0.2834, 0.7157, 0.5328], ["O", 0.5778, 0.962, 0.484], ["O", 0.1817, 0.5835, 0.2465], ["O", 0.7849, 0.4671, 0.7704], ["Ga", 0.6326, 0.5871, 0.6714], ["O", 0.7846, 0.3645, 0.6696], ["Ga", 0.695, 0.5766, 0.5228], ["Ga", 0.6338, 0.0011, 0.3328], ["Ga", 0.2969, 0.3383, 0.2803], ["O", 0.4083, 0.3743, 0.4282], ["O", 0.3085, 0.1712, 0.262], ["Ga", 0.5413, 0.6265, 0.2765], ["O", 0.2157, 0.6098, 0.3609], ["Ga", 0.0292, 0.113, 0.8952], ["O", 0.9054, 0.7553, 0.3672], ["O", 0.2202, 0.974, 0.8004], ["N", 0.0791, 0.6703, 0.7424], ["Ga", 0.078, 0.5324, 0.3072], ["Ga", 0.4154, 0.5402, 0.4625], ["Ga", 0.4101, 0.7206, 0.3655], ["O", 0.4953, 0.4671, 0.5196], ["O", 0.0693, 0.2114, 0.5161], ["Ga", 0.2407, 0.6939, 0.7068], ["O", 0.7355, 0.1731, 0.5746], ["Ga", 0.4312, 0.5806, 0.578], ["O", 0.936, 0.1803, 0.6932], ["O", 0.2404, 0.9227, 0.3356], ["O", 0.0515, 0.8772, 0.2428], ["O", 0.3537, 0.9117, 0.5437], ["O", 0.5255, 0.6939, 0.4179], ["O", 0.9832, 0.0661, 0.819], ["Ga", 0.8941, 0.9805, 0.6906], ["Ga", 0.9058, 0.2149, 0.5381], ["O", 0.2204, 0.4573, 0.4482], ["O", 0.8224, 0.2424, 0.7792], ["O", 0.9285, 0.3428, 0.306], ["O", 0.2895, 0.4046, 0.5969], ["N", 0.0401, 0.9341, 0.7052], ["O", 0.8269, 0.9317, 0.4312], ["Ga", 0.6729, 0.2836, 0.7962], ["O", 0.4043, 0.1838, 0.3628], ["Ga", 0.2255, 0.0444, 0.3905], ["O", 0.9505, 0.2224, 0.899], ["Ga", 0.1073, 0.0548, 0.258], ["O", 0.9966, 0.6499, 0.6307], ["Ga", 0.0977, 0.3307, 0.7254], ["Ga", 0.0038, 0.8265, 0.6386], ["O", 0.5038, 0.1421, 0.6014], ["Ga", 0.7267, 0.2897, 0.3126], ["N", 0.5654, 0.5712, 0.7446], ["Ga", 0.5213, 0.885, 0.6648], ["Ga", 0.7275, 0.353, 0.5001], ["O", 0.5565, 0.0746, 0.7801], ["O", 0.5984, 0.6594, 0.6133], ["O", 0.0093, 0.5182, 0.8416], ["O", 0.5527, 0.2187, 0.4826], ["O", 0.4828, 0.9123, 0.379], ["O", 0.6457, 0.7833, 0.8331], ["Ga", 0.8283, 0.2293, 0.6438], ["O", 0.1418, 0.1206, 0.4327], ["Ga", 0.934, 0.3101, 0.8405], ["O", 0.3417, 0.8605, 0.6652], ["O", 0.6609, 0.0701, 0.6784], ["Ga", 0.8408, 0.5731, 0.3959], ["Ga", 0.1698, 0.2933, 0.4104], ["H", 0.3977, 0.4798, 0.1966], ["H", 0.1392, 0.6159, 0.2208], ["H", 0.3049, 0.5377, 0.2295], ["H", 0.785, 0.3801, 0.2176], ["H", 0.428, 0.0911, 0.9205], ["H", 0.0412, 0.5665, 0.806], ["H", 0.9321, 0.5322, 0.8517], ["H", 0.6938, 0.2402, 0.8911]]}, "definitions": "The barrier for holes is the channel's valence edge less the insulator's, and that for electrons is the insulator's conduction edge less the channel's. By our own rule, the glass's valence edge passes over one filled level for every 20 anions, which in oxides usually puts it 0.2 to 0.7 eV under the highest, and with nitrogen can put it further. Its conduction edge passes over up to as many empty levels that are spread over fewer than ten atoms.", "run_times": ["r²SCAN and HSE06 on the channel in our DFT code, 2 runs (3 to 12 atoms): 22 to 28 s each on 16 vCPUs (AMD EPYC, Intel Xeon).", "melt, quench and vibrations of the glass with PET-MAD, 6 runs (124 atoms): 2,705 to 3,780 s each on 4 vCPUs (AMD EPYC).", "r²SCAN relaxation of the glass in our DFT code, 6 runs (124 atoms): 162 to 2,187 s each on 16 vCPUs (AMD EPYC, Intel Xeon).", "levels of the glass in our DFT code, once with HSE06 and twice with dielectric-dependent PBE0, 6 runs (124 atoms): 413 to 1,172 s each on 16 vCPUs (AMD EPYC, Intel Xeon).", "melt and quench of the film with PET-MAD, 16 runs (150 atoms): 1,989 to 5,674 s each on 4 vCPUs (AMD EPYC).", "relaxation of the sheet on the film with PET-MAD and D3, 16 runs (186 atoms): 515 to 1,269 s each on 4 vCPUs (AMD EPYC).", "r²SCAN+rVV10 relaxation of the stack in our DFT code, 16 runs (186 atoms): 65 to 136 s each on 16 vCPUs (AMD EPYC, Intel Xeon)."]}